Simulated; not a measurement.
{"material": "amorphous SiO₂/largely crystalline HfO₂ with an oxide layer of Tl", "family": "dipole layers between amorphous silica and largely crystalline hafnia", "design": {"dopant": "Tl", "codopant": null, "share": 50}, "added_cations_1e14_per_cm2": {"Tl": 7.26}, "method": "Learned potentials made this structure. NEP89 quenched the two films, and PET-MAD relaxed them, and then, with every mass set to 25 u, melted the middle of the stack at 5000 K, held it at 3200 K for 4.5 ps, cooled it to 1400 K in 9 ps and then to 100 K, and relaxed it. r²SCAN at 500 eV (PAW, Γ point, dipole correction) then relaxed it for up to 12 steps, towards 0.12 eV/Å. Atoms tagged 0 stayed where the potentials put them, and those tagged 2 moved as one body. The undoped stacks' and crystalline oxides' values were calculated beforehand in the DFT code, with the same PAW files. A threshold shift is the vacuum step of a blank, which is the same stack with a layer of HfO₂, less this stack's.", "check_against_measurements": "This method missed its check: for six elements, differences between mean shifts were 0.32 V off, where 0.25 was allowed and predicting no change gives 0.44. That supports a large change's direction, and not its size. The other quantities are unchecked. No measured shift was compared for Tl.", "limits": "There is no silicon channel, gate metal or fixed charge, and the layer was put at the interface by hand. The potentials have no explicit long-range electrostatics. PET-MAD's energies favour large dipoles more than r²SCAN's do, so it probably exaggerates differences between layers. The slab's free faces can set its gap. The melt's height is fixed by an assumed volume for each oxide, which the added thickness mostly repeats.", "note": "This is one small glass. Its step scatters from glass to glass by 0.6 to 1.2 V, depending on the layer, so only the mean of many is a prediction. A state's shares are as the DFT code divides it among the atoms, and another division would give other shares.", "zero_of_the_shifts": "The blank only adds HfO₂ to HfO₂, which should shift nothing, yet its vacuum step lies 0.26 ± 0.05 V from that of the stack with no layer, for an unknown cause. So the zero of these shifts is unsure by about that much, and those from the blank were mostly more negative than the measured ones.", "threshold_shift_of_all_cells_V": {"mean": -1.111, "standard_error": 0.082, "cells": 122, "mean_from_the_stack_with_no_layer": -0.859}, "r2SCAN": {"vacuum_step_hafnia_less_silica_eV": -0.345, "slab_gap_eV": 3.044, "highest_filled_state_shares": {"O": 0.5, "Si": 0.03, "Hf": 0.01, "Tl": 0.46}, "lowest_empty_state_shares": {"O": 0.3, "Si": 0.01, "Hf": 0.04, "Tl": 0.66}, "threshold_shift_V": -1.18, "largest_force_left_eV_per_angstrom": 0.101, "dopants": {"Tl": {"effective_coordination_number": 3.36, "oxygen_bond_angstrom": 2.577, "share_of_its_oxygens_on_Si": 0.69, "share_of_its_oxygens_on_Hf": 0.58}}, "Si_O_Si_bridges": 43, "oxygens_on_one_Si": 11, "O_O_bonds": 0}, "structure_from_the_learned_potentials": {"cell_angstrom": [10.5, 10.5, 29.0], "elements": "O Si Si O O O Si O O O O Si O Si Si O Si Si O O O Si Si O O O O O O O O O Si O O O Si Si O O O Si O O O O Si O Si O Si O O O O Si O O Si Si O O Si Si O O Si O Si O O O Hf O O Hf O O Hf O O O Hf Hf Hf O O Hf O O Hf O O Hf O O O Hf O O O O O O Hf Hf O O O O O O O O O O O Hf Hf O O O O O O Hf Hf O O Hf O O Hf Hf Hf O O O O Hf O Hf Hf Hf Tl Tl Tl Tl Tl O O Tl O Tl O Tl", "tags": "110111100111101011111011101101111001010000000011000001100111110010010000122122112221122122111222111111122111211212221221112122122211222221111221111111111111", "positions_angstrom": [[1.766, 3.102, 9.724], [2.238, 8.527, 9.232], [0.545, 3.571, 8.771], [2.438, 1.205, 11.56], [10.223, 4.414, 9.855], [1.989, 0.665, 18.243], [7.259, 4.006, 11.589], [4.433, 6.752, 5.184], [5.133, 9.379, 5.68], [8.602, 4.886, 11.769], [4.815, 5.486, 9.411], [9.641, 5.636, 10.727], [9.142, 9.895, 10.593], [8.955, 9.348, 6.821], [6.279, 1.102, 11.797], [5.259, 4.156, 5.24], [8.075, 7.798, 14.064], [7.915, 9.192, 11.411], [8.65, 8.357, 12.643], [3.314, 1.293, 8.987], [6.287, 4.461, 12.821], [8.358, 6.497, 8.074], [5.011, 0.18, 14.273], [9.288, 7.01, 14.802], [7.253, 2.389, 11.673], [4.256, 7.725, 7.622], [8.902, 6.575, 9.598], [0.266, 6.417, 11.536], [6.817, 6.023, 7.998], [7.571, 4.894, 15.306], [6.808, 6.82, 13.715], [6.85, 8.374, 10.601], [4.52, 0.246, 9.192], [9.848, 2.943, 7.797], [9.446, 10.3, 8.035], [5.276, 1.309, 13.081], [4.066, 5.213, 5.618], [2.101, 1.55, 10.067], [5.896, 3.523, 7.65], [5.955, 1.586, 5.725], [10.474, 4.151, 5.508], [6.244, 3.152, 6.105], [1.408, 8.662, 7.858], [2.59, 8.597, 5.617], [10.284, 9.016, 5.895], [8.441, 7.936, 7.395], [6.416, 5.312, 14.225], [0.667, 0.942, 9.511], [6.064, 0.06, 6.339], [7.864, 3.404, 5.918], [1.165, 8.214, 6.325], [2.559, 4.74, 5.171], [1.379, 4.453, 7.674], [7.235, 10.408, 12.253], [4.723, 9.253, 13.705], [1.242, 4.994, 6.122], [0.971, 6.608, 6.154], [2.641, 6.916, 9.352], [4.75, 1.582, 16.453], [10.269, 10.111, 9.474], [5.456, 0.709, 10.444], [6.857, 4.218, 10.031], [9.262, 3.897, 6.582], [3.867, 6.323, 8.411], [3.608, 9.373, 9.529], [5.434, 0.229, 7.838], [4.122, 8.143, 6.023], [0.942, 9.013, 10.109], [6.134, 4.733, 8.712], [9.126, 5.378, 7.224], [7.634, 10.082, 6.181], [3.843, 5.244, 7.217], [1.676, 9.841, 19.679], [5.553, 7.658, 22.013], [5.551, 10.381, 21.819], [6.707, 9.293, 16.864], [9.052, 7.657, 22.011], [7.304, 5.172, 23.774], [4.667, 4.572, 16.87], [4.436, 3.8, 18.908], [9.055, 10.381, 21.82], [0.302, 2.731, 23.824], [9.052, 3.879, 23.401], [9.055, 3.948, 19.872], [9.017, 0.489, 19.442], [3.801, 5.172, 23.774], [9.05, 2.407, 22.011], [8.79, 5.99, 16.506], [3.801, 7.98, 23.826], [7.302, 2.73, 23.829], [8.947, 7.336, 19.402], [7.597, 8.898, 15.111], [4.889, 8.318, 16.692], [9.054, 9.128, 23.403], [0.303, 7.98, 23.826], [0.303, 10.422, 23.777], [5.957, 5.708, 17.823], [2.813, 2.522, 18.887], [2.025, 7.994, 18.553], [7.2, 3.737, 20.072], [7.314, 6.582, 20.226], [3.699, 9.334, 19.769], [8.261, 7.66, 17.468], [0.301, 5.172, 23.774], [2.053, 3.878, 23.401], [4.164, 7.77, 18.528], [4.173, 6.444, 20.059], [8.136, 10.493, 17.688], [7.302, 10.421, 23.776], [3.813, 1.392, 20.227], [10.047, 9.112, 19.358], [9.054, 5.132, 21.817], [3.22, 5.931, 17.43], [2.053, 10.38, 21.819], [5.553, 5.132, 21.818], [5.553, 2.407, 22.014], [7.211, 0.889, 20.208], [5.553, 3.878, 23.401], [7.302, 6.543, 22.301], [6.041, 0.407, 15.562], [3.8, 0.912, 15.189], [0.14, 6.432, 20.051], [2.053, 2.406, 22.012], [5.034, 0.746, 17.82], [3.802, 2.731, 23.827], [3.802, 1.292, 22.302], [5.754, 5.081, 19.738], [7.303, 7.98, 23.828], [2.051, 5.132, 21.818], [2.052, 9.128, 23.402], [9.288, 2.366, 18.779], [1.441, 3.969, 18.945], [0.301, 6.542, 22.3], [5.553, 9.128, 23.403], [0.301, 1.292, 22.301], [2.052, 7.658, 22.01], [3.802, 10.422, 23.778], [3.381, 2.646, 16.911], [6.065, 8.857, 18.876], [1.46, 5.935, 18.446], [5.726, 2.874, 16.265], [7.301, 1.292, 22.303], [3.802, 6.543, 22.3], [5.378, 0.072, 19.694], [1.293, 1.407, 15.988], [0.262, 8.709, 16.339], [3.442, 7.571, 14.928], [2.404, 5.377, 11.562], [4.975, 7.678, 11.751], [0.286, 6.159, 16.888], [0.393, 0.93, 20.26], [2.971, 2.671, 13.248], [8.908, 5.313, 18.451], [0.73, 8.518, 12.666], [4.973, 5.308, 14.964], [8.15, 2.104, 16.099]]}, "structure_after_r2SCAN": {"cell_angstrom": [10.5, 10.5, 29.0], "elements": "O Si Si O O O Si O O O O Si O Si Si O Si Si O O O Si Si O O O O O O O O O Si O O O Si Si O O O Si O O O O Si O Si O Si O O O O Si O O Si Si O O Si Si O O Si O Si O O O Hf O O Hf O O Hf O O O Hf Hf Hf O O Hf O O Hf O O Hf O O O Hf O O O O O O Hf Hf O O O O O O O O O O O Hf Hf O O O O O O Hf Hf O O Hf O O Hf Hf Hf O O O O Hf O Hf Hf Hf Tl Tl Tl Tl Tl O O Tl O Tl O Tl", "tags": "110111100111101011111011101101111001010000000011000001100111110010010000122122112221122122111222111111122111211212221221112122122211222221111221111111111111", "positions_angstrom": [[1.76, 3.065, 9.702], [2.218, 8.499, 9.236], [0.545, 3.571, 8.771], [2.462, 1.178, 11.534], [10.211, 4.38, 9.869], [1.732, 0.4, 18.066], [7.213, 3.923, 11.546], [4.433, 6.752, 5.184], [5.133, 9.379, 5.68], [8.544, 4.819, 11.764], [4.815, 5.476, 9.404], [9.598, 5.584, 10.744], [9.095, 9.778, 10.563], [8.955, 9.348, 6.821], [6.243, 1.035, 11.766], [5.259, 4.156, 5.24], [7.89, 7.619, 13.946], [7.81, 9.099, 11.313], [8.456, 8.153, 12.507], [3.255, 1.224, 8.943], [6.124, 4.35, 12.676], [8.358, 6.497, 8.074], [4.867, 0.032, 14.138], [9.083, 6.801, 14.67], [7.239, 2.309, 11.644], [4.256, 7.725, 7.622], [8.884, 6.544, 9.61], [0.224, 6.348, 11.567], [6.817, 6.023, 7.998], [7.35, 4.681, 15.156], [6.588, 6.673, 13.636], [6.728, 8.381, 10.431], [4.491, 0.213, 9.171], [9.848, 2.943, 7.797], [9.446, 10.3, 8.035], [5.22, 1.213, 13.026], [4.066, 5.213, 5.618], [2.075, 1.511, 10.053], [5.896, 3.523, 7.65], [5.955, 1.586, 5.725], [10.474, 4.151, 5.508], [6.244, 3.152, 6.105], [1.408, 8.662, 7.858], [2.59, 8.597, 5.617], [10.284, 9.016, 5.895], [8.441, 7.936, 7.395], [6.2, 5.152, 14.108], [0.613, 0.914, 9.574], [6.064, 0.06, 6.339], [7.864, 3.404, 5.918], [1.165, 8.214, 6.325], [2.559, 4.74, 5.171], [1.379, 4.453, 7.674], [7.188, 10.32, 12.191], [4.578, 9.124, 13.529], [1.242, 4.994, 6.122], [0.971, 6.608, 6.154], [2.619, 6.889, 9.329], [4.514, 1.369, 16.321], [10.244, 10.068, 9.486], [5.418, 0.704, 10.406], [6.868, 4.155, 9.987], [9.262, 3.897, 6.582], [3.867, 6.323, 8.411], [3.594, 9.336, 9.526], [5.434, 0.229, 7.838], [4.122, 8.143, 6.023], [0.92, 8.972, 10.113], [6.134, 4.733, 8.712], [9.126, 5.378, 7.224], [7.634, 10.082, 6.181], [3.843, 5.244, 7.217], [1.434, 9.583, 19.53], [5.271, 7.368, 21.865], [5.27, 10.091, 21.672], [6.484, 9.051, 16.723], [8.771, 7.367, 21.864], [7.023, 4.882, 23.626], [4.394, 4.354, 16.722], [4.175, 3.533, 18.752], [8.773, 10.091, 21.672], [0.02, 2.441, 23.676], [8.771, 3.589, 23.253], [8.791, 3.707, 19.73], [8.755, 0.228, 19.31], [3.52, 4.882, 23.626], [8.769, 2.117, 21.864], [8.591, 5.746, 16.356], [3.52, 7.69, 23.678], [7.02, 2.44, 23.682], [8.658, 7.058, 19.254], [7.429, 8.747, 14.97], [4.637, 8.099, 16.523], [8.772, 8.838, 23.255], [0.021, 7.69, 23.678], [0.022, 10.132, 23.629], [5.638, 5.502, 17.702], [2.553, 2.255, 18.733], [1.766, 7.735, 18.422], [6.94, 3.485, 19.931], [7.027, 6.314, 20.078], [3.448, 9.069, 19.608], [7.994, 7.403, 17.303], [0.02, 4.882, 23.626], [1.771, 3.588, 23.253], [3.917, 7.503, 18.374], [3.875, 6.171, 19.901], [7.908, 10.233, 17.541], [7.021, 10.131, 23.629], [3.519, 1.109, 20.077], [9.774, 8.832, 19.19], [8.772, 4.842, 21.669], [2.945, 5.693, 17.248], [1.772, 10.09, 21.672], [5.271, 4.842, 21.67], [5.271, 2.117, 21.866], [6.942, 0.613, 20.056], [5.271, 3.588, 23.253], [7.02, 6.253, 22.153], [5.842, 0.199, 15.468], [3.616, 0.732, 15.009], [-0.161, 6.131, 19.903], [1.771, 2.116, 21.864], [4.779, 0.521, 17.682], [3.521, 2.441, 23.679], [3.52, 1.002, 22.154], [5.476, 4.803, 19.6], [7.021, 7.69, 23.68], [1.77, 4.842, 21.67], [1.771, 8.838, 23.254], [9.013, 2.107, 18.657], [1.188, 3.699, 18.777], [0.02, 6.252, 22.152], [5.272, 8.838, 23.255], [0.019, 1.002, 22.153], [1.77, 7.368, 21.862], [3.521, 10.132, 23.63], [3.121, 2.398, 16.758], [5.81, 8.605, 18.718], [1.222, 5.676, 18.336], [5.478, 2.67, 16.136], [7.02, 1.002, 22.155], [3.52, 6.253, 22.152], [5.11, -0.192, 19.55], [1.071, 1.143, 15.83], [-0.084, 8.567, 16.372], [3.254, 7.406, 14.762], [2.37, 5.314, 11.627], [4.899, 7.603, 11.612], [0.053, 5.914, 16.794], [0.134, 0.65, 20.105], [2.854, 2.603, 13.272], [8.605, 5.052, 18.287], [0.542, 8.447, 12.713], [4.75, 5.117, 14.823], [7.92, 1.928, 16.076]]}, "run_times": ["melt and quench of 2 cells with the learned potential PET-MAD, 64 runs (156 atoms): 1,839 to 5,260 s each on 4 vCPUs (AMD EPYC, Intel Xeon).", "r²SCAN relaxation, 122 runs (156 atoms): 89 to 1,435 s each on 16 vCPUs (AMD EPYC, Intel Xeon).", "HSE06 single point, 4 runs (156 atoms): 441 to 870 s each on 16 vCPUs (AMD EPYC, Intel Xeon)."]}